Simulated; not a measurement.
{"formula": "SiSe2", "space_group": "Ibam", "property": "electronic permittivity and Born charges", "method": {"name": "HSE06 perturbation theory, with the ions held, on the structure from r²SCAN+rVV10", "program": "dft", "known_error": "In our tests of HSE06 on 19 crystals without moments, the electronic permittivity was typically 2% from the measured one, and at worst 35% too low."}, "notes": ["The indices and the reflectance, at normal incidence, hold well below the gap and above the vibrations, and the polarisability is by Clausius and Mossotti's relation. A single permittivity is a mean over directions, and the single index and the reflectance follow from the mean electronic permittivity. The principal indices are listed lowest first, and the birefringence is their spread.", "Tensors have x along a and y in the plane of a and b, and a Born tensor is that of the atom at its site's listed position, with a row for each direction of the field.", "The structure's stability wasn't tested in HSE06.", "The remaining notes are on the crystal's structure and ground state.", "A real form can lie above another if it is made at high pressure or temperature. DFT can also misrank two forms, as r²SCAN puts rutile above anatase, and hcp Co above bcc.", "The gap in r²SCAN+rVV10 is typically 20 to 30% too narrow, by our tests."], "caution": "The crystal's structure or ground state is in some doubt; see the notes after the results.", "values": {"electronic_permittivity": 4.7, "refractive_index": 2.17, "principal_refractive_indices": [1.988, 2.063, 2.43], "birefringence": 0.442, "reflectance_below_the_gap": 0.136, "electronic_polarisability_Å3_per_formula_unit": 11.1, "electronic_permittivity_tensor": [[3.95, 0, 0], [0, 4.25, 0], [0, 0, 5.91]], "born_charges_e": [{"site": "Si", "mean": 2.3, "tensor": [[1.33, 0, 0], [0, 1.38, 0], [0, 0, 4.19]]}, {"site": "Se", "mean": -1.15, "tensor": [[-0.66, -0.25, 0], [-0.36, -0.69, 0], [0, 0, -2.1]]}]}, "structure": {"cell": {"a": 5.998, "b": 9.571, "c": 5.849}, "sites": [["Si", "4a", 0, 0, 0.25], ["Se", "8j", 0.2146, 0.1244, 0]], "relaxed_in": "r²SCAN+rVV10", "starting_structure": "a measured one from the Crystallography Open Database"}, "ground_state": {"method": "r²SCAN+rVV10", "program": "dft", "energy_above_hull_meV_per_atom": 15, "magnetic_order": "none"}, "notes_on_the_results": {"notes": ["The remaining notes are on the crystal's structure and ground state.", "The crystal lies 15 meV per atom above another structure of this formula, one built by analogy with a form of SiS₂, in space group P2_1/c, whose strongest bonds, judged by their lengths, form layers."]}, "run_times": {"this_property": ["HSE06 single point (6 atoms, 3×3×3 k-mesh): 13 s on 16 vCPUs (Intel Xeon).", "HSE06 DFPT permittivity and Born charges with their ground state (6 atoms, 3×3×3 k-mesh, 4×4×4 k-mesh for the field's response in a reduced basis, 2×2×2 k-mesh for the exact exchange in that response): 13 min on 16 vCPUs (Intel Xeon).", "Together these used 3.6 vCPU-hours."]}}